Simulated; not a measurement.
{"formula": "CaIr2Ga2", "space_group": "I4/mmm", "property": "Bader charges", "method": {"name": "r²SCAN, with Bader's analysis of the density", "program": "our DFT code", "known_error": "In our tests on over 100 crystals, our DFT code's and VASP's mean charges of an element differed by 0.01 e in the median, and by about 0.3 e at most, in perchlorates, where our DFT code's match a calculation with all the electrons."}, "notes": ["A Bader charge is not an oxidation state: in a salt it's usually smaller, and in an alloy it also counts how the atoms share the space.", "Our own script averages the atoms' charges, and gives any maximum of the density on a bond between two like atoms of a non-metal or metalloid to those atoms.", "Electrons between the atoms, as in an electride, count as an atom's unless the density has a maximum there.", "The values leave out spin–orbit coupling."], "values": {"mean_charges_e": {"Ca": 1.47, "Ir": -1.01, "Ga": 0.27}, "mean_basin_volumes_Å3": {"Ca": 13.4, "Ir": 23.2, "Ga": 15.4}}, "structure": {"cell": {"a": 4.266, "c": 9.958}, "sites": [["Ca", "2a", 0, 0, 0], ["Ir", "4d", 0, 0.5, 0.25], ["Ga", "4e", 0, 0, 0.3719]], "relaxed_in": "r²SCAN", "starting_structure": "a calculated one from the Alexandria database"}, "ground_state": {"method": "r²SCAN", "program": "our DFT code", "energy_above_hull_meV_per_atom": 0, "magnetic_order": "none"}, "run_times": {"this_property": ["Our DFT code, r²SCAN single point with Bader charges (5 atoms, 972 k-points): 17 s on 4 vCPUs (Intel Xeon)."]}}